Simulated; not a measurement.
{"formula": "C6H6Cl2KNO3S", "space_group": "P2_1/c", "property": "relaxed structure and formation energy", "method": {"name": "r²SCAN+rVV10", "program": "dft", "known_error": "On molecular and organic crystals with hydrogen in our tests, none with a Hubbard U, it put 14 formation energies 0.1 eV per atom below their measured enthalpies, and made volumes 5% too small, on average. Its competing phases and elements may have used any of our builds. Put on one zero, their energies agreed within 0.13 meV per atom in nine of ten, but about one magnetic run in fifty ended in another state."}, "notes": ["The hull is built from a list of measured and predicted phases of these elements, in the same method. Most of those were relaxed by a learned potential and then loosely by DFT, which in a few left the potential's cell as it was.", "The formation energy leaves out zero-point energy, which matters with so much hydrogen.", "An organic compound can lie far above the hull and still keep, since its bonds change only over high barriers.", "The groups are judged by their atoms' distances, and leave out bonds to metals.", "A label such as C1 counts that element's sites, in the structure's order.", "Our list of phases has no other structure of this formula, so none was compared.", "The gap in r²SCAN+rVV10 is typically 20 to 30% too narrow, by our tests."], "values": {"formation_energy_eV_per_atom": -0.453, "energy_above_hull_meV_per_atom": 356, "cohesive_energy_eV_per_atom": 4.46, "band_gap_eV": 3.41, "gap_is_direct": false, "least_direct_gap_eV": 3.46, "density_g_per_cm3": 1.91, "volume_Å3_per_atom": 12.28, "magnetic_order": "none", "covalent_groups_of_non_metals_per_formula_unit": {"C6H4Cl2NO2S": 1, "H2O": 1}, "dimensions_of_bonding": 2, "is_polar": false, "nearest_neighbours_Å": {"O–H": 0.98, "C–H": 1.08, "C–C": 1.39, "O–S": 1.46, "N–S": 1.6, "C–Cl": 1.73, "N–Cl": 1.76, "K–O": 2.66}, "neighbours": {"K": "7 O at 2.66 to 3.04 Å and 1 Cl at 3.32 Å", "C1": "2 C at 1.39 Å (121° apart) and 1 S at 1.77 Å", "C2, C3, C4 and C5": "1 H at 1.08 Å and 2 C at 1.39 Å (C–C–C 119 to 120°)", "C6": "2 C at 1.39 Å (122° apart) and 1 Cl at 1.73 Å", "O1": "2 H at 0.98 Å (104° apart) and 3 K (1 at 2.79, 1 at 2.83 and 1 at 3.04 Å)", "O2 and O3": "1 S at 1.46 Å and 2 K at 2.66 to 2.81 Å", "N": "1 S at 1.60 Å and 1 Cl at 1.76 Å (S–N–Cl 109°)", "H1 and H2": "1 O at 0.98 Å, facing 1 N at 1.95 to 1.98 Å (O–H···N 163°)", "H3, H4, H5 and H6": "1 C at 1.08 Å", "S": "2 O at 1.46 Å, 1 N at 1.60 Å and 1 C at 1.77 Å", "Cl1": "1 N at 1.76 Å and 1 K at 3.32 Å", "Cl2": "1 C at 1.73 Å"}, "shortest_distances_of_other_pairs_Å": {"K–N": 3.29, "K–K": 3.47, "K–S": 3.53}, "lowest_mixture_of_other_formulas": [{"formula": "NH4Cl", "space_group": "P-43m", "share_of_atoms": 0.3, "formation_energy_eV_per_atom": -0.706, "structure_is_from": "the Materials Project"}, {"formula": "C", "share_of_atoms": 0.25}, {"formula": "CO2", "space_group": "Pa-3", "share_of_atoms": 0.15, "formation_energy_eV_per_atom": -1.384, "structure_is_from": "the Materials Project"}, {"formula": "H2O", "space_group": "R-3", "share_of_atoms": 0.15, "formation_energy_eV_per_atom": -1.067, "structure_is_from": "the Materials Project"}, {"formula": "KCl", "space_group": "Fm-3m", "share_of_atoms": 0.1, "formation_energy_eV_per_atom": -2.288, "structure_is_from": "the Materials Project"}, {"formula": "S", "share_of_atoms": 0.05}], "energy_above_that_mixture_meV_per_atom": 356}, "measured": ["Measured at an unlisted temperature: a = 15.487 Å, b = 10.062 Å, c = 6.806 Å and β = 99.89° (Gowda et al., Acta Crystallographica E, 2011; COD 2230885). The relaxed volume is 6.0% smaller. In the measured cell, the relaxed fractional coordinates put every atom but H within 0.14 Å of its measured place, and every H within 0.26 Å. A measured place of H is often rough, above all where it was found with X-rays, which hardly see H and put it too near the atom that it is bonded to.", "Measured: volume 13.06 Å³/atom (293 K, diffraction)."], "structure": {"cell": {"a": 15.338, "b": 9.75, "c": 6.674, "beta": 100.08}, "sites": [["K", "4e", 0.0615, 0.1112, 0.3766], ["C", "4e", 0.2687, 0.055, 0.8824], ["C", "4e", 0.3046, 0.5595, 0.3019], ["C", "4e", 0.3149, 0.1779, 0.9104], ["C", "4e", 0.3881, 0.551, 0.2501], ["C", "4e", 0.3989, 0.1867, 0.8603], ["C", "4e", 0.4347, 0.0719, 0.7824], ["O", "4e", 0.0516, 0.7001, 0.8651], ["O", "4e", 0.0995, 0.0045, 0.7707], ["O", "4e", 0.1476, 0.1701, 0.0486], ["N", "4e", 0.1631, 0.5903, 0.5964], ["H", "4e", 0.0786, 0.6653, 0.7533], ["H", "4e", 0.0981, 0.7568, 0.9427], ["H", "4e", 0.2683, 0.6554, 0.2826], ["H", "4e", 0.2856, 0.2662, 0.971], ["H", "4e", 0.4174, 0.6395, 0.1901], ["H", "4e", 0.4358, 0.2182, 0.3818], ["S", "4e", 0.1629, 0.0404, 0.9518], ["Cl", "4e", 0.2407, 0.5647, 0.8216], ["Cl", "4e", 0.4586, 0.5804, 0.7703]], "relaxed_in": "r²SCAN+rVV10", "before_relaxation": {"source": "a measured one from the Crystallography Open Database", "space_group": "P2_1/c", "cell": {"a": 15.487, "b": 10.062, "c": 6.806, "beta": 99.89}, "sites": [["K", "4e", 0.0622, 0.1162, 0.3771], ["C", "4e", 0.2657, 0.0546, 0.8771], ["C", "4e", 0.3026, 0.5547, 0.2997], ["C", "4e", 0.3103, 0.174, 0.9046], ["C", "4e", 0.3854, 0.5446, 0.2506], ["C", "4e", 0.3934, 0.1838, 0.856], ["C", "4e", 0.43, 0.0744, 0.7819], ["O", "4e", 0.0517, 0.7004, 0.8656], ["O", "4e", 0.0991, 0.0038, 0.7676], ["O", "4e", 0.1441, 0.1632, 0.038], ["N", "4e", 0.1616, 0.5878, 0.5857], ["H", "4e", 0.0708, 0.676, 0.769], ["H", "4e", 0.089, 0.749, 0.924], ["H", "4e", 0.272, 0.6344, 0.2807], ["H", "4e", 0.2848, 0.2472, 0.9553], ["H", "4e", 0.4108, 0.617, 0.1972], ["H", "4e", 0.424, 0.2364, 0.3734], ["S", "4e", 0.1606, 0.0383, 0.945], ["Cl", "4e", 0.2399, 0.5618, 0.8026], ["Cl", "4e", 0.4639, 0.5849, 0.7691]]}}, "notes_on_the_results": {"notes": ["DFT reaches this structure both by itself and after a learned potential has taken the relaxation's first steps. No distortion of lower symmetry was looked for, except any that an order of spins or orbitals brings, so the crystal may be unstable against one.", "Its volume ends 6% smaller than in the measured structure from which it began. The calculation leaves out thermal and zero-point expansion.", "The strongest bonds, judged by their lengths, form layers, and the shortest contact between those is H–H at 2.50 Å. Between atoms other than H it is Cl–Cl at 3.42 Å.", "The formation energy is relative to bcc K, graphite, O₂ molecules, N₂ molecules, H₂ molecules, orthorhombic S₈ and Cl₂ molecules.", "No moments survive from a start with parallel spins.", "The band gap is indirect, from the zone-boundary point k = (0.5, 0, −0.5) to Γ. The least direct gap lies at the zone-boundary point k = (0.5, 0, 0). Here k is in the reciprocal axes of the conventional cell."]}, "run_times": {"relaxation_and_ground_state": ["The learned potential PET-MAD, first guess at the structure, which DFT may not use (80 atoms): 17 s on 4 vCPUs (Intel Xeon).", "r²SCAN+rVV10 single point, 2 runs (80 atoms, 12 k-points, spin-polarised): 22 to 25 s each on 16 vCPUs (AMD EPYC).", "r²SCAN+rVV10 relaxation, 4 runs (80 atoms): from 23 s (40 k-points, 2 steps) to 49 s (12 k-points, 13 steps) on 16 vCPUs (AMD EPYC), summing to 2.0 min.", "r²SCAN+rVV10 single point with band energies, 2 runs (80 atoms, 12 k-points): 27 s (bands at 26 k-points) and 38 s (bands at 46 k-points) on 16 vCPUs (AMD EPYC).", "Together these used 64 vCPU-minutes."]}}